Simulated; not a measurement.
{"subject": "A step of wet etching: the Si–N bond of Si(OSiH₃)₂(OH)–NHSiH₃, attacked in water by HF₂⁻, with 3 further water molecules", "context": "The cluster is a free molecule that stands for one site of silicon oxynitride, with no lattice to hold it. The etchant is met in buffered and dilute HF. Clusters and etchants are crossed systematically, so this needn't be a workable etch, and one step's rate isn't a film's etch rate.", "cluster_smiles": "O[Si:1](O[SiH3])(O[SiH3])[NH:2][SiH3]", "etchant_smiles": "[F-:3].F", "numbered_atoms": "1 is the centre, 2 leaves it, and 3 or an atom like it attacks. Protons on N, O, S and halogens are free to move, so the names are of the starting forms.", "total_charge": -1, "method": {"search": "A learned potential (OrbMol-v2), with a correction for the solvent that we fitted to DFT, searched at random for the complexes, intermediates and saddles, with protons passing directly or by way of the other molecules. It kept only paths on which the named etchant breaks the named bond, though a water may bind the centre too, and which leave the cluster's other bonds whole. So an attack by another of the molecules, on another bond or on a capping group may be faster. Most of that search ran on a quicker network that we taught to copy the potential, which then refined the lowest. All structures are closed shells, so no path by way of radicals, or of the solid's own electrons and holes, was searched.", "structures_and_vibrations": "B3LYP-D4 in PySCF, in a C-PCM continuum of water with SMD's radii (but at least 2 Å for metals), then converged the lowest candidates, followed each saddle downhill to both its ends by relaxations in short steps, and gave the vibrations, by differences of its forces. Its basis is def2-SVP on H to F, and def2-TZVP on heavier atoms without the main groups' f functions, with diffuse functions on N, chalcogens and halogens. Every structure, vibration and energy here is from DFT or beyond. ", "energies": "Final energies are single points by PySCF, in the def2-TZVPD basis with density fitting, in SMD's continuum of water at 25 °C, with SMD18's radii for Br and I and at least 2 Å for each metal. Elements past Kr have def2's scalar-relativistic core potentials, and there is no other relativity, no spin–orbit coupling and no counterpoise correction. The second continuum is C-PCM, with 1.2 times the van der Waals radii (1.32 Å for H, and at least 2.4 Å for metals) and no surface tensions. The values in a vacuum are on the same structures. There most ions with two or more negative charges don't bind their last electrons, which only the basis holds in. CCSD(T) is a composite estimate of its basis limit in a vacuum, with ωB97M-V's solvation energy added: Hartree–Fock in quadruple zeta, MP2's correlation extrapolated from triple and quadruple zeta (both by PySCF), and Psi4's DLPNO-CCSD(T) less its local MP2 in triple zeta, with its normal cut-offs, but for a tight one on pairs and looser ones on triples. The bases are jun-cc-pV(n+d)Z for H, B to F and Al to Cl, cc-pwCVnZ for the d block, and aug-cc-pwCVnZ less its highest diffuse shell for the heavier p block, with core potentials from Cu on. The d block's outer cores and the heavier p block's d shells are correlated, and other cores are frozen. On 14 small reactions of ours, the local approximation was 0.014 eV (0.6% of their mean size) from canonical CCSD(T) on average, and at most 0.04 eV (3%), and bound every complex a little too weakly.", "charges_and_bond_orders": "Charges, Wiberg's bond orders (both in intrinsic atomic orbitals) and frontier levels are ωB97M-V's in SMD. Atoms are numbered by their lines in that point's own structure, and angles are in degrees.", "free_energies": "A free energy adds to each method's energy the zero-point and thermal terms of a rigid rotor and harmonic oscillator, with Grimme's free-rotor entropy for soft modes, at 1 mol/L. Each state is the lowest arrangement that was found for it, with no symmetry number or entropy of conformers, so values are for one bond. Changes of conformer and of hydrogen bonds, the moves of protons away from an intermediate's centre or within the reactants' and products' complexes, and a metal's uptake of water are all taken to be fast.", "barriers_and_rates": "The barrier is the largest rise in free energy along the path, from the separate reactants, their complex, or any intermediate that is reached before that rise's top. B3LYP-D4, with estimated thermal terms, judges which minima off the path are so reached. But where such a minimum seemed deep enough to raise the barrier, and its way in lay within about 30 kJ/mol of that top, ωB97M-V at 25 °C settles it for all methods. Every method's barrier is along the path that is lowest by ωB97M-V, which needn't be its own lowest. Rates are Eyring's, with no tunnelling or recrossing. The continuum is that of pure water at 25 °C at every temperature, which is a rough stand-in for a hot or concentrated bath, and its own entropy is counted in the energy. Bringing molecules together costs a gas's entropy here, so a barrier from the separate reactants probably grows too fast with temperature, by roughly 15 kJ/mol in 100 K, and these rates give no reliable activation energy."}, "known_errors": "These calculations missed their check against measurements, in every method. On 31 measured rates of molecules in water, ωB97M-V's barriers are 13 kJ/mol (17%) off on average, which is over a hundredfold in rate. It orders 49 of 53 clearly different pairs of molecules' rates rightly, but its differences are about as far off as the measured ones are large. Against 19 etch rates of Si, Ge and their compounds, each taken as one site's barrier, it's 27 kJ/mol (30%) off, and orders only 16 of 21 clear pairs rightly, so it doesn't predict selectivities. Its 22 activation energies are 30 kJ/mol (51%) too low on average. No molecule tested an oxidation, fluoride's attack on Si, or any bond of Si or Ge but Si–O, and nothing tested HfO₂, ZrO₂, a low-k film or any III–V compound but AlN. For Si–N bonds, ωB97M-V's barriers are 38 kJ/mol (40%) too low on average against six etch rates of silicon nitride, and they wrongly make it faster than silica in dilute HF. In our own tests, three new searches in place of the one, with an earlier and less thorough way of following them up, moved 102 barriers by 4 kJ/mol (6%) on average, 13 of them by over 10, and by at most 26. Converging and vibrating the structures again in a triple-zeta basis on every atom moved 21 smaller cases' barriers by 1.2 kJ/mol (1.4%) on average, and by at most 4. The forces leave out the grid's response. Adding it, on a finer grid, moved 34 structures' free energies by 0.3 kJ/mol on average (0.4% of a typical barrier), and by at most 3.", "separate_reactants": {"about": "The zero of every level is the cluster alone at 1 mol/L, and the etchant together with its waters at 1 mol/L, each in the continuum. The etchant's waters are arranged as in a further search, for forms with fewer hydrogen bonds, whose softer vibrations lower the free energy. ", "cluster": {"centre": "Si2", "centre's_charge": 1.91, "centre's_neighbours": [{"atoms": "Si2–N3", "group": "NH(Si), which leaves", "length_ang": 1.701, "bond_order": 0.78, "charge": -1.21, "hydrogen_bonds_accepted": 0}, {"atoms": "Si2–O1", "group": "OH", "length_ang": 1.638, "bond_order": 0.76, "charge": -0.9, "hydrogen_bonds_accepted": 0, "angle_from_the_leaving_atom": 113}, {"atoms": "Si2–O5", "group": "O(Si)", "length_ang": 1.63, "bond_order": 0.71, "charge": -1.02, "hydrogen_bonds_accepted": 0, "angle_from_the_leaving_atom": 105}, {"atoms": "Si2–O7", "group": "O(Si)", "length_ang": 1.63, "bond_order": 0.72, "charge": -1.02, "hydrogen_bonds_accepted": 0, "angle_from_the_leaving_atom": 114}], "highest_filled_eV": -9.947, "lowest_empty_eV": 0.745}, "etchant_with_its_waters": {"molecules": "HF₂⁻ + 3 H₂O", "highest_filled_eV": -11.33, "imaginary_modes_counted_as_real_per_cm": ["52i"]}}, "mechanism": "associative: the centre takes a new group, and the bond breaks afterwards", "lowest_path_found": [{"point": "the reactants' complex", "molecules": "Si₄H₁₁NO₃ + HF₂⁻ + 3 H₂O", "free_energy_at_25_C_kJ_per_mol": {"ωB97M-V": 27.7, "PBE0-D3(BJ)": 21.5, "r²SCAN-D4": 16.2, "LC-ωPBE-D3(BJ)": 31.3, "ωB97M-V in C-PCM": 22.1}, "energy_without_thermal_terms_by_ωB97M-V_kJ_per_mol": -49.4, "centre": "Si2", "centre's_charge": 1.88, "centre's_neighbours": [{"atoms": "Si2–N7", "group": "NH(Si), which leaves", "length_ang": 1.702, "bond_order": 0.78, "charge": -1.21, "hydrogen_bonds_accepted": 0}, {"atoms": "Si2–O1", "group": "OH", "length_ang": 1.621, "bond_order": 0.81, "charge": -0.94, "hydrogen_bonds_accepted": 0, "angle_from_the_leaving_atom": 112}, {"atoms": "Si2–O3", "group": "O(Si)", "length_ang": 1.655, "bond_order": 0.66, "charge": -1.01, "hydrogen_bonds_accepted": 1, "angle_from_the_leaving_atom": 109}, {"atoms": "Si2–O5", "group": "O(Si)", "length_ang": 1.63, "bond_order": 0.72, "charge": -1.01, "hydrogen_bonds_accepted": 0, "angle_from_the_leaving_atom": 112}]}, {"point": "saddle 1", "what": "Between the two ends of its descents, Si2–F9 forms.", "unstable_mode_per_cm": "118i", "that_mode_mostly_changes": ["Si2–F9"], "free_energy_at_25_C_kJ_per_mol": {"ωB97M-V": 65.1, "PBE0-D3(BJ)": 70.8, "r²SCAN-D4": 56.0, "LC-ωPBE-D3(BJ)": 74.0, "ωB97M-V in C-PCM": 69.2}, "energy_without_thermal_terms_by_ωB97M-V_kJ_per_mol": -16.6, "centre": "Si2", "centre's_charge": 1.86, "centre's_neighbours": [{"atoms": "Si2–N7", "group": "NH(Si), which leaves", "length_ang": 1.757, "bond_order": 0.67, "charge": -1.11, "hydrogen_bonds_accepted": 1}, {"atoms": "Si2–O1", "group": "OH", "length_ang": 1.634, "bond_order": 0.79, "charge": -0.91, "hydrogen_bonds_accepted": 0, "angle_from_the_leaving_atom": 119}, {"atoms": "Si2–O3", "group": "O(Si)", "length_ang": 1.643, "bond_order": 0.7, "charge": -1.0, "hydrogen_bonds_accepted": 1, "angle_from_the_leaving_atom": 117}, {"atoms": "Si2–O5", "group": "O(Si)", "length_ang": 1.657, "bond_order": 0.65, "charge": -1.02, "hydrogen_bonds_accepted": 0, "angle_from_the_leaving_atom": 97}, {"atoms": "Si2–F9", "group": "F", "length_ang": 2.318, "bond_order": 0.17, "charge": -0.66, "hydrogen_bonds_accepted": 2, "angle_from_the_leaving_atom": 79}], "other_imaginary_modes_counted_as_real_per_cm": ["22i"]}, {"point": "intermediate 1", "what": "an adduct", "molecules": "Si₄H₁₂NO₃F + F⁻ + 3 H₂O", "free_energy_at_25_C_kJ_per_mol": {"ωB97M-V": 17.1, "PBE0-D3(BJ)": 22.0, "r²SCAN-D4": 9.8, "LC-ωPBE-D3(BJ)": 23.0, "ωB97M-V in C-PCM": 21.7}, "energy_without_thermal_terms_by_ωB97M-V_kJ_per_mol": -79.6, "centre": "Si2", "centre's_charge": 1.88, "centre's_neighbours": [{"atoms": "Si2–N7", "group": "NH₂(Si), which leaves", "length_ang": 1.993, "bond_order": 0.41, "charge": -0.94, "hydrogen_bonds_accepted": 0}, {"atoms": "Si2–O1", "group": "OH", "length_ang": 1.638, "bond_order": 0.79, "charge": -0.94, "hydrogen_bonds_accepted": 0, "angle_from_the_leaving_atom": 93}, {"atoms": "Si2–O3", "group": "O(Si)", "length_ang": 1.667, "bond_order": 0.66, "charge": -1.02, "hydrogen_bonds_accepted": 0, "angle_from_the_leaving_atom": 85}, {"atoms": "Si2–O5", "group": "O(Si)", "length_ang": 1.675, "bond_order": 0.64, "charge": -1.01, "hydrogen_bonds_accepted": 1, "angle_from_the_leaving_atom": 87}, {"atoms": "Si2–F10", "group": "F", "length_ang": 1.714, "bond_order": 0.49, "charge": -0.62, "hydrogen_bonds_accepted": 0, "angle_from_the_leaving_atom": 175}]}, {"point": "saddle 2", "what": "Between the two ends of its descents, Si2–N7 breaks.", "unstable_mode_per_cm": "141i", "that_mode_mostly_changes": ["Si2–N7"], "free_energy_at_25_C_kJ_per_mol": {"ωB97M-V": 19.8, "PBE0-D3(BJ)": 26.4, "r²SCAN-D4": 13.6, "LC-ωPBE-D3(BJ)": 29.9, "ωB97M-V in C-PCM": 22.8}, "energy_without_thermal_terms_by_ωB97M-V_kJ_per_mol": -63.1, "centre": "Si2", "centre's_charge": 1.94, "centre's_neighbours": [{"atoms": "Si2–N7", "group": "NH₂(Si), which leaves", "length_ang": 2.534, "bond_order": 0.17, "charge": -0.98, "hydrogen_bonds_accepted": 0}, {"atoms": "Si2–O1", "group": "OH", "length_ang": 1.605, "bond_order": 0.85, "charge": -0.93, "hydrogen_bonds_accepted": 0, "angle_from_the_leaving_atom": 85}, {"atoms": "Si2–O3", "group": "O(Si)", "length_ang": 1.632, "bond_order": 0.7, "charge": -1.01, "hydrogen_bonds_accepted": 0, "angle_from_the_leaving_atom": 79}, {"atoms": "Si2–O5", "group": "O(Si)", "length_ang": 1.642, "bond_order": 0.68, "charge": -1.01, "hydrogen_bonds_accepted": 1, "angle_from_the_leaving_atom": 80}, {"atoms": "Si2–F10", "group": "F", "length_ang": 1.655, "bond_order": 0.56, "charge": -0.61, "hydrogen_bonds_accepted": 0, "angle_from_the_leaving_atom": 176}]}, {"point": "the products' complex", "molecules": "Si₃H₇O₃F + SiH₅N + F⁻ + 3 H₂O", "free_energy_at_25_C_kJ_per_mol": {"ωB97M-V": -3.7, "PBE0-D3(BJ)": -4.1, "r²SCAN-D4": -14.6, "LC-ωPBE-D3(BJ)": 3.9, "ωB97M-V in C-PCM": -1.8}, "energy_without_thermal_terms_by_ωB97M-V_kJ_per_mol": -86.8, "centre": "Si2", "centre's_charge": 1.99, "centre's_neighbours": [{"atoms": "Si2–N7", "group": "NH₂(Si), which leaves", "length_ang": 3.796, "bond_order": 0, "charge": -1.0, "hydrogen_bonds_accepted": 1}, {"atoms": "Si2–O1", "group": "OH", "length_ang": 1.597, "bond_order": 0.85, "charge": -0.96, "hydrogen_bonds_accepted": 0}, {"atoms": "Si2–O3", "group": "O(Si)", "length_ang": 1.616, "bond_order": 0.72, "charge": -1.02, "hydrogen_bonds_accepted": 0}, {"atoms": "Si2–O5", "group": "O(Si)", "length_ang": 1.614, "bond_order": 0.74, "charge": -1.02, "hydrogen_bonds_accepted": 0}, {"atoms": "Si2–F10", "group": "F", "length_ang": 1.616, "bond_order": 0.61, "charge": -0.59, "hydrogen_bonds_accepted": 0}], "imaginary_modes_counted_as_real_per_cm": ["14i"]}], "barrier": {"at_25_C_kJ_per_mol": {"ωB97M-V": 65.1, "PBE0-D3(BJ)": 70.8, "r²SCAN-D4": 56.0, "LC-ωPBE-D3(BJ)": 74.0, "ωB97M-V in C-PCM": 69.2}, "range_over_the_methods_kJ_per_mol": 18.0, "that_range_as_percent_of_ωB97M-V's_barrier": 28, "by_ωB97M-V_it_runs": "from the separate reactants to saddle 1", "its_parts_by_ωB97M-V_kJ_per_mol": {"energy_in_a_vacuum": -78.2, "the_continuum": 61.6, "zero_point_energy": 14.5, "thermal_enthalpy": -7.1, "minus_T_times_entropy": 74.4}, "the_same_rise_by_the_structures'_B3LYP-D4_kJ_per_mol": 74.9}, "rates": [{"celsius": 25, "barrier_by_ωB97M-V_kJ_per_mol": 65.1, "log10_of_the_rate_per_second_with_1_mol_per_L_of_etchant": {"ωB97M-V": 1.4, "PBE0-D3(BJ)": 0.4, "r²SCAN-D4": 3.0, "LC-ωPBE-D3(BJ)": -0.2, "ωB97M-V in C-PCM": 0.7}, "log10_of_the_dilute_rate_constant_from_the_separate_reactants_by_ωB97M-V_L_per_mol_s": 1.4}, {"celsius": 80, "barrier_by_ωB97M-V_kJ_per_mol": 77.8, "log10_of_the_rate_per_second_with_1_mol_per_L_of_etchant": {"ωB97M-V": 1.4, "PBE0-D3(BJ)": 0.5, "r²SCAN-D4": 2.7, "LC-ωPBE-D3(BJ)": 0.0, "ωB97M-V in C-PCM": 0.8}}], "net_reaction": {"about": "That bond's reaction with the neutral reagent, between separate molecules in the continuum with no explicit water, each at 1 mol/L but for water, which is pure. Against eight measured equilibria, ωB97M-V's net reactions are 28 kJ/mol (109%) too favourable for the four in which HF replaces a borate's OH, and 6 (47%) off on average for the rest. Against the NBS tables (Wagman et al., J. Phys. Chem. Ref. Data 11, Suppl. 2, 1982), ωB97M-V in SMD hydrates a lone HF 14 kJ/mol (43%) too weakly, and a water 4 kJ/mol (16%) too strongly, which by itself makes the side with HF too high.", "smiles": "F + O[Si](N[SiH3])(O[SiH3])O[SiH3] >> N[SiH3] + O[Si](F)(O[SiH3])O[SiH3]", "free_energy_at_25_C_kJ_per_mol": {"ωB97M-V": -66.9, "PBE0-D3(BJ)": -62.2, "r²SCAN-D4": -71.9, "LC-ωPBE-D3(BJ)": -60.1, "CCSD(T)": -67.8, "ωB97M-V in C-PCM": -69.2}, "energy_without_thermal_terms_by_ωB97M-V_kJ_per_mol": -57.8}, "other_saddles_or_held_points": {"about": "These are the structures' own B3LYP-D4 energies, with no thermal terms, above the reactants' complex. None is on the paths above.", "list": [{"between": ["the reactants' complex", "an adduct"], "is_a_saddle": true, "energy_kJ_per_mol": 31.2, "changing_bonds_ang": ["Si–F 2.27"]}, {"between": ["intermediate 1", "an adduct"], "is_a_saddle": true, "energy_kJ_per_mol": 40.8, "changing_bonds_ang": ["O–H 1.29", "F–H 1.16", "O–H 1.14", "O–H 1.19"]}, {"between": ["the reactants' complex", "an adduct"], "is_a_saddle": true, "energy_kJ_per_mol": 61.6, "changing_bonds_ang": ["Si–F 2.32"]}]}, "starts_in_the_search": 9246, "series": ["Si(OH)–NHSiH₃, with NHSiH₃ or OSiH₃ on the centre, in which what changes is the number of OSiH₃ groups on the centre", "Si(OSiH₃)₂(OH)–NHSiH₃ with each etchant"], "structures_ang": {"the separate cluster": ["O -2.642 -0.299 -0.688", "Si -1.043 -0.126 -0.378", "N -0.275 1.007 -1.388", "Si 0.816 2.270 -0.908", "O -0.769 0.400 1.140", "Si -0.181 0.034 2.635", "O -0.471 -1.644 -0.534", "Si 0.899 -2.505 -0.849", "H -3.190 0.500 -0.712", "H -0.459 0.936 -2.390", "H 0.129 3.364 -0.174", "H 1.883 1.741 -0.023", "H 1.424 2.828 -2.140", "H 0.655 1.166 3.096", "H 0.636 -1.202 2.563", "H -1.313 -0.168 3.570", "H 1.018 -2.733 -2.309", "H 0.794 -3.804 -0.147", "H 2.089 -1.764 -0.366"], "the reactants' complex": ["O -0.697 -2.041 -0.258", "Si -0.375 -0.793 0.725", "O 1.237 -0.423 0.699", "Si 2.541 -0.657 1.694", "O -0.662 -1.273 2.257", "Si -1.574 -1.108 3.615", "N -1.267 0.595 0.307", "Si -1.218 2.139 1.084", "F -2.056 0.850 -2.531", "F -0.367 2.390 -2.671", "O 1.825 1.185 -1.629", "O 1.779 -0.870 -3.431", "O -0.843 -1.522 -2.838", "H -0.738 -1.880 -1.250", "H 2.356 0.092 2.959", "H 3.731 -0.149 0.976", "H 2.705 -2.100 1.994", "H -1.978 -2.456 4.079", "H -0.766 -0.443 4.664", "H -2.780 -0.295 3.327", "H -1.695 0.585 -0.628", "H -0.811 1.916 2.494", "H -2.556 2.779 1.046", "H -0.246 3.083 0.472", "H -1.188 1.663 -2.614", "H 1.576 0.735 -0.799", "H 1.016 1.658 -1.928", "H 1.880 -0.135 -2.773", "H 2.389 -1.562 -3.132", "H -1.306 -0.651 -2.808", "H 0.086 -1.313 -3.104"], "saddle 1": ["O 0.548 -2.089 -0.767", "Si -0.109 -0.654 -0.346", "O 0.325 0.646 -1.253", "Si 1.763 1.327 -1.723", "O -1.681 -0.870 -0.824", "Si -2.714 -0.897 -2.090", "N -0.455 -0.355 1.351", "Si -1.909 -1.069 2.069", "F 2.012 -0.224 0.485", "F -0.676 2.108 1.750", "O 3.268 -2.340 -0.185", "O -1.667 2.716 -0.849", "O 2.204 1.722 2.272", "H 1.498 -2.267 -0.588", "H 2.757 0.309 -2.128", "H 2.311 2.251 -0.710", "H 1.414 2.131 -2.923", "H -2.654 -2.211 -2.779", "H -2.382 0.171 -3.066", "H -4.088 -0.683 -1.575", "H 0.380 -0.508 1.924", "H -1.723 -0.983 3.538", "H -2.089 -2.488 1.686", "H -3.094 -0.279 1.676", "H -0.594 1.086 1.561", "H 2.962 -1.467 0.184", "H 3.439 -2.901 0.586", "H -1.084 2.021 -1.206", "H -1.447 2.705 0.101", "H 2.178 0.995 1.601", "H 1.309 2.097 2.229"], "intermediate 1": ["O 0.091 0.603 -1.979", "Si -0.575 0.796 -0.495", "O -0.038 1.946 0.586", "Si -0.480 3.474 1.008", "O -1.737 -0.292 0.024", "Si -3.328 -0.094 0.431", "N 0.779 -0.382 0.373", "Si 0.726 -0.387 2.169", "F 2.101 -0.891 -2.531", "F -1.767 1.863 -1.110", "O 1.354 -3.129 -1.491", "O -1.328 -3.049 -0.769", "O 3.478 0.269 -0.676", "H 0.872 0.002 -2.152", "H 0.424 3.895 2.106", "H -0.328 4.414 -0.129", "H -1.880 3.515 1.495", "H -4.180 0.068 -0.771", "H -3.736 -1.324 1.149", "H -3.497 1.077 1.323", "H 0.708 -1.336 0.002", "H 1.136 -1.737 2.620", "H -0.639 -0.099 2.646", "H 1.691 0.620 2.650", "H 1.971 -3.320 -0.769", "H 1.683 -2.276 -1.901", "H -1.461 -2.123 -0.492", "H -0.377 -3.092 -1.024", "H 3.043 -0.156 -1.467", "H 1.722 -0.059 0.085", "H 3.573 1.204 -0.911"], "saddle 2": ["O 0.079 0.570 -2.053", "Si -0.793 0.955 -0.761", "O -0.214 1.995 0.355", "Si -0.458 3.505 0.967", "O -1.833 -0.177 -0.186", "Si -3.249 -0.210 0.674", "N 0.826 -0.531 0.499", "Si 0.633 -0.313 2.222", "F 2.108 -0.857 -2.359", "F -1.886 1.962 -1.489", "O 1.372 -3.220 -1.620", "O -1.353 -2.882 -1.211", "O 3.732 0.228 -0.644", "H 0.895 -0.029 -2.099", "H 0.456 3.670 2.120", "H -0.156 4.531 -0.060", "H -1.863 3.657 1.417", "H -4.398 -0.209 -0.262", "H -3.260 -1.452 1.476", "H -3.326 0.976 1.558", "H 0.635 -1.474 0.158", "H 1.109 -1.492 2.996", "H -0.794 -0.110 2.563", "H 1.423 0.869 2.632", "H 1.835 -3.417 -0.793", "H 1.701 -2.316 -1.895", "H -1.451 -1.967 -0.892", "H -0.382 -3.000 -1.337", "H 3.163 -0.169 -1.359", "H 1.764 -0.276 0.175", "H 3.685 1.184 -0.791"], "the products' complex": ["O 0.351 2.043 -0.942", "Si -1.094 1.679 -0.368", "O -1.082 1.718 1.247", "Si -1.782 2.092 2.693", "O -1.646 0.262 -0.909", "Si -2.552 -1.092 -0.644", "N 2.068 0.436 1.326", "Si 1.032 -0.708 2.124", "F 1.401 0.871 -2.807", "F -2.159 2.800 -0.838", "O 0.051 -1.303 -3.567", "O 1.213 -2.863 -1.462", "O 2.824 -0.681 -1.186", "H 0.776 1.547 -1.752", "H -2.781 3.168 2.492", "H -2.446 0.887 3.239", "H -0.721 2.551 3.616", "H -3.624 -1.146 -1.664", "H -1.687 -2.285 -0.758", "H -3.148 -1.029 0.712", "H 1.624 1.270 0.935", "H 1.895 -1.820 2.592", "H 0.051 -1.219 1.140", "H 0.284 -0.180 3.297", "H 0.363 -1.938 -2.888", "H 0.517 -0.466 -3.324", "H 0.576 -2.833 -0.732", "H 1.823 -2.096 -1.296", "H 2.620 -0.299 -0.295", "H 2.904 0.720 1.839", "H 2.349 -0.086 -1.820"]}, "run_times": ["search by a learned potential (OrbMol-v2) plus a model of solvation (31 atoms): 1,029 s on 32 vCPUs (AMD EPYC).", "convergence of saddles, with the descents to their ends, by B3LYP-D4 in C-PCM water, in PySCF, 7 runs (31 atoms): 75 to 2,080 s each on 16 vCPUs (AMD EPYC).", "relaxation of the lowest candidates by B3LYP-D4 in C-PCM water, in PySCF, 4 runs (31 atoms): 509 to 1,021 s each on 16 vCPUs (AMD EPYC, Intel Xeon).", "vibrations by B3LYP-D4 in C-PCM water, in PySCF, 5 runs (31 atoms): 715 to 1,240 s each on 32 vCPUs (AMD EPYC).", "def2-TZVPD single points in PySCF, in four functionals in SMD water, and in ωB97M-V also in C-PCM and a vacuum, 6 runs (31 atoms): 691 to 1,243 s each on 8 vCPUs (AMD EPYC, Intel Xeon).", "search by a learned potential (OrbMol-v2) plus a model of solvation, 3 runs (12 to 19 atoms): 109 to 333 s each on 16 vCPUs (AMD EPYC, Intel Xeon).", "relaxation of the lowest candidates by B3LYP-D4 in C-PCM water, in PySCF (19 atoms): 233 s on 8 vCPUs (Intel Xeon).", "vibrations by B3LYP-D4 in C-PCM water, in PySCF, 2 runs (14 to 19 atoms): 130 to 247 s each on 16 vCPUs (AMD EPYC).", "relaxation of the lowest candidates by B3LYP-D4 in C-PCM water, in PySCF, 4 runs (2 to 14 atoms): 12 to 327 s each on 4 vCPUs (AMD EPYC).", "vibrations by B3LYP-D4 in C-PCM water, in PySCF, 3 runs (2 to 12 atoms): 7 to 189 s each on 4 vCPUs (AMD EPYC).", "search by a learned potential (OrbMol-v2) plus a model of solvation, 2 runs (2 to 7 atoms): 11 to 22 s each on 4 vCPUs (AMD EPYC).", "def2-TZVPD single points in PySCF, in four functionals in SMD water, and in ωB97M-V also in C-PCM and a vacuum, 5 runs (2 to 19 atoms): 11 to 361 s each on 4 vCPUs (AMD EPYC, Intel Xeon)."]}